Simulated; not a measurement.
{"formula": "SrCaZn2F8", "space_group": "I-4", "property": "band gap", "method": {"name": "HSE06, without phonons or spin–orbit coupling, but for the values that name the coupling", "program": "dft"}, "structure": {"cell": {"a": 5.352, "c": 11.311}, "sites": [["Sr", "2a", 0, 0, 0], ["Ca", "2c", 0, 0.5, 0.25], ["Zn", "2b", 0, 0, 0.5], ["Zn", "2d", 0, 0.5, 0.75], ["F", "8g", 0.1619, 0.258, 0.4096], ["F", "8g", 0.1804, 0.756, 0.8332]], "relaxed_in": "r²SCAN", "starting_structure": "a calculated one from the Alexandria database"}, "values": {"band_gap_eV": 7.59, "gap_type": "direct", "valence_top_at": "Γ", "conduction_bottom_at": "Γ", "least_direct_gap_eV": 7.59, "band_gap_with_spin_orbit_eV": 7.59}, "ground_state": {"method": "r²SCAN", "program": "dft", "energy_above_hull_meV_per_atom": 20, "band_gap_eV": 5.87, "magnetic_order": "none"}, "notes_on_the_results": {"notes": ["Spin–orbit coupling doesn't change the gap in r²SCAN on this structure, and so is taken not to change HSE06's."], "on_the_method": {"known_error": "In our tests on 19 halides to which it gave over 6 eV, HSE06 was 2 eV narrower than the measured gap on average."}}, "run_times": {"this_property": ["HSE06 single point with band energies (12 atoms, 32 k-points, bands at 2 k-points): 17 s on 16 vCPUs (AMD EPYC).", "r²SCAN+SOC single point with band energies (12 atoms, 75 k-points, with a search for the band edges over many further k-points): 30 s on 16 vCPUs (AMD EPYC).", "Together these used 13 vCPU-minutes.", "Of these, the runs added for a study of the band edges with spin–orbit coupling (methods run: r²SCAN+SOC) used 8.0 vCPU-minutes.", "A calculation may also rest on runs that weren't added for it."]}}